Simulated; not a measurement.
{"formula": "Ta3Al2Si4", "space_group": "C2", "property": "relaxed structure and formation energy", "method": {"name": "r²SCAN", "program": "dft", "known_error": "On alloys and other crystals with few anions or none in our tests, it missed measured formation enthalpies by 0.05 eV per atom and volumes by 1.5% on average. Its competing phases and elements may have used any of our builds. Put on one zero, their energies agreed within 0.13 meV per atom in nine of ten, but about one magnetic run in fifty ended in another state."}, "notes": ["A learned potential took the relaxation's first steps, and DFT finished it. No distortion of lower symmetry was looked for, except any that an order of spins or orbitals brings, so the crystal may be unstable against one.", "The values with spin–orbit coupling rest on a further run, with no atom moved. All the others leave it out.", "The hull is built from a list of measured and predicted phases of these elements, in the same method. Most of those were relaxed by a learned potential and then loosely by DFT, which in a few left the potential's cell as it was.", "In our tests the cohesive energies of 22 transition metals missed by 0.4 eV per atom on average, and a compound carries its elements' errors in proportion.", "The states at the Fermi level are averaged over about 0.1 eV.", "A label such as Ta1 counts that element's sites, in the structure's order.", "The formation energy is relative to bcc Ta, fcc Al and diamond Si.", "Our list of phases has no other structure of this formula, so none was compared."], "values": {"formation_energy_eV_per_atom": -0.409, "energy_above_hull_meV_per_atom": 42, "cohesive_energy_eV_per_atom": 5.93, "band_gap_eV": 0.0, "states_at_fermi_level_per_eV_per_atom": 0.16, "unenhanced_sommerfeld_coefficient_mJ_per_K2_per_mol_of_atoms": 0.38, "density_g_per_cm3": 8.7, "volume_Å3_per_atom": 15.04, "magnetic_order": "none", "formation_energy_with_spin_orbit_eV_per_atom": -0.409, "band_gap_with_spin_orbit_eV": 0.0, "states_at_fermi_level_with_spin_orbit_per_eV_per_atom": 0.16, "dimensions_of_bonding": 3, "is_polar": true, "nearest_neighbours_Å": {"Al–Si": 2.6, "Ta–Si": 2.61}, "neighbours": {"Ta1": "8 Si at 2.63 to 2.92 Å, 2 Al at 2.69 Å and 4 Ta (2 at 3.10 and 2 at 3.42 Å)", "Ta2": "6 Si at 2.61 to 2.83 Å, 4 Al at 2.68 to 2.87 Å and 4 Ta at 3.10 to 3.49 Å", "Al": "5 Si at 2.60 to 2.84 Å, 5 Ta at 2.68 to 2.87 Å and 2 Al at 3.21 and 3.28 Å", "Si1": "5 Ta (2 at 2.62, 2 at 2.78 and 1 at 2.81 Å), 2 Al at 2.62 Å and 3 Si (1 at 2.65 and 2 at 2.86 Å)", "Si2": "5 Ta (2 at 2.61, 2 at 2.73 and 1 at 2.92 Å) and 5 Si (2 at 2.61, 1 at 2.65 and 2 at 2.86 Å)", "Si3": "4 Al at 2.60 to 2.84 Å, 1 Si at 2.61 Å and 5 Ta at 2.63 to 2.83 Å"}, "lowest_mixture_of_other_formulas": [{"formula": "TaSi2", "space_group": "P6_422", "share_of_atoms": 0.619, "formation_energy_eV_per_atom": -0.46, "structure_is_from": "the Materials Project"}, {"formula": "TaAl3", "space_group": "I4/mmm", "share_of_atoms": 0.296, "formation_energy_eV_per_atom": -0.369, "structure_is_from": "the Materials Project"}, {"formula": "Ta5Si3", "space_group": "I4/mcm", "share_of_atoms": 0.085, "formation_energy_eV_per_atom": -0.669, "structure_is_from": "the Materials Project"}], "energy_above_that_mixture_meV_per_atom": 42}, "structure": {"cell": {"a": 4.826, "b": 8.382, "c": 6.693, "beta": 90.16}, "sites": [["Ta", "2a", 0, 0, 0], ["Ta", "4c", 0.2318, 0.2259, 0.6746], ["Al", "4c", 0.2457, 0.8982, 0.6622], ["Si", "2a", 0, 0.3357, 0], ["Si", "2a", 0, 0.6517, 0], ["Si", "4c", 0.2328, 0.5632, 0.6663]], "relaxed_in": "r²SCAN", "before_relaxation": {"source": "a calculated one, made by putting other elements into a structure from the Materials Project or the Crystallography Open Database and relaxing it with the learned potential PET-OMat", "space_group": "C2", "cell": {"a": 4.879, "b": 8.436, "c": 6.691, "beta": 90.07}, "sites": [["Ta", "2a", 0, 0, 0], ["Ta", "4c", 0.2403, 0.2322, 0.6769], ["Al", "4c", 0.2499, 0.9026, 0.6625], ["Si", "2a", 0, 0.3366, 0], ["Si", "2a", 0, 0.6546, 0], ["Si", "4c", 0.2409, 0.5701, 0.6658]]}}, "notes_on_the_results": {"notes": ["No lower state came from starting with parallel spins."]}, "run_times": {"relaxation_and_ground_state": ["The learned potential PET-MAD, first guess at the structure, which DFT may not use (9 atoms): 9 s on 4 vCPUs (Intel Xeon).", "r²SCAN single point, 5 runs (9 atoms): from 8 s (240 k-points, light settings) to 93 s (600 k-points) on 4 vCPUs, summing to 3.2 min.", "r²SCAN relaxation (9 atoms, 320 k-points, 7 steps): 28 s on 4 vCPUs (Intel Xeon 6975P-C).", "r²SCAN single point with band energies (9 atoms, 320 k-points, bands at 438 k-points): 22 s on 4 vCPUs (AMD EPYC 9R45).", "r²SCAN single point with density of states (9 atoms, 144 k-points, 1,152-point k-mesh for the density of states): 15 s on 4 vCPUs (AMD EPYC 9R45).", "r²SCAN+SOC single point with density of states (9 atoms, 144 k-points, 1,152-point k-mesh for the density of states): 24 s on 16 vCPUs (AMD EPYC).", "Together these used 24 vCPU-minutes."]}}